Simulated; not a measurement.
{"formula": "MnCu14Al", "space_group": "Amm2", "property": "Bader charges", "method": {"name": "r²SCAN, with Bader's analysis of the density", "program": "our DFT code", "known_error": "In our tests on over 100 crystals, our DFT code's and VASP's mean charges of an element differed by 0.01 e in the median, and by about 0.3 e at most, in perchlorates, where our DFT code's match a calculation with all the electrons."}, "notes": ["Sites are numbered by element in the order of the structure's list, and are given only where an element's atoms differ by 0.05 e or more.", "A Bader charge is not an oxidation state: in a salt it's usually smaller, and in an alloy it also counts how the atoms share the space.", "Our own script averages the atoms' charges, and gives any maximum of the density on a bond between two like atoms of a non-metal or metalloid to those atoms.", "Electrons between the atoms, as in an electride, count as an atom's unless the density has a maximum there.", "The remaining notes are on the crystal's structure and ground state.", "A non-collinear magnetic order, of which none was calculated, may be lower.", "r²SCAN can give a metal moments that are too large, or that the real one lacks, and can choose the wrong order."], "structure": {"cell": {"a": 8.314, "b": 5.179, "c": 8.797}, "sites": [["Mn", "2a", 0, 0, 0], ["Cu", "2b", 0.5, 0, 0.1636], ["Cu", "2b", 0.5, 0, 0.6621], ["Cu", "4c", 0.2495, 0, 0.3319], ["Cu", "4c", 0.2539, 0, 0.8307], ["Cu", "4d", 0, 0.2493, 0.2504], ["Cu", "4e", 0.5, 0.2487, 0.4125], ["Cu", "8f", 0.2542, 0.2496, 0.0823], ["Al", "2a", 0, 0, 0.5033]], "relaxed_in": "r²SCAN", "starting_structure": "a calculated one from the Alexandria database"}, "values": {"mean_charges_e": {"Mn": 0.42, "Cu": -0.13, "Al": 1.45}, "charges_of_unlike_sites_e": {"Cu1": -0.01, "Cu2": -0.02, "Cu3": -0.1, "Cu4": -0.04, "Cu5": -0.42, "Cu6": 0.0, "Cu7": -0.18}, "mean_basin_volumes_Å3": {"Mn": 11.7, "Cu": 12.1, "Al": 7.7}}, "ground_state": {"method": "r²SCAN", "program": "our DFT code", "energy_above_hull_meV_per_atom": 35, "magnetic_order": "antiferromagnetic"}, "run_times": {"this_property": ["Our DFT code, r²SCAN single point with Bader charges (32 atoms, 432 k-points, spin-polarised): 7.9 min on 16 vCPUs (Intel Xeon)."]}}